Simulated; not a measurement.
{"formula": "AgCoTe4", "space_group": "C2/m", "property": "surface energy and work function", "of": {"face": "(1 0 0)", "termination": "Te, with Te at 0.27 Å and AgCo at 1.49 Å beneath it as cut"}, "method": {"name": "r²SCAN+rVV10 on a slab", "program": "dft", "known_error": "In our r²SCAN tests, work functions were 0.2 eV too low on average and up to 0.7 (37 faces of 16 crystals), and five elements' mean surface energies within 21% of measurement; compounds' are untested."}, "notes": ["The surface stress is rough: in our test on one face of a metal, it went from 0.8 to 1.9 N/m with the mesh and the thickness.", "The cut breaks 7.0 Te–Te (3.00 Å) bonds per nm², for the two new faces together.", "The slab is bare and stoichiometric. A learned potential (PET-OMat) chose its cut and starting positions, from which r²SCAN+rVV10 relaxed it. A reconstruction may have been missed, and no other thickness was tried.", "The values leave out spin–orbit coupling."], "structure": {"cell": {"a": 12.588, "b": 3.915, "c": 7.344, "beta": 124.35}, "sites": [["Ag", "2a", 0, 0, 0], ["Co", "2d", 0, 0.5, 0.5], ["Te", "4i", 0.1168, 0, 0.777], ["Te", "4i", 0.3569, 0, 0.6367]], "relaxed_in": "r²SCAN+rVV10", "starting_structure": "a calculated one from the Alexandria database", "slab": {"atoms": 18, "thickness_A": 15.6, "surface_cell": {"a": 3.92, "b": 7.34, "gamma": 90.0}}}, "values": {"surface_energy_J_per_m2": 0.4, "work_function_eV": 5.09, "tensile_surface_stress_averaged_over_directions_N_per_m": 1.4, "outer_atoms_move_out_from_slab_middle_A": {"Te": -0.02}}, "ground_state": {"method": "r²SCAN+rVV10", "program": "dft", "energy_above_hull_meV_per_atom": 40, "magnetic_order": "none"}, "run_times": {"this_property": ["The learned potential PET-OMat, first guess at the structure, which DFT may not use (6 atoms): 9 s on 4 vCPUs (AMD EPYC).", "The learned potential PET-OMat, screening and relaxations of candidate slabs, 3 runs (at most 112 atoms): from 42 s (1 face) to 5.3 min (15 faces) on 16 vCPUs (AMD EPYC), summing to 6.9 min.", "r²SCAN+rVV10 relaxation in a fixed cell, 6 runs (cell with vacuum): from 52 s (18 atoms, 60 k-points, 4 steps) to 5.8 min (36 atoms, 30 k-points, 9 steps) on 16 vCPUs (Intel Xeon), summing to 15 min.", "r²SCAN+rVV10 single point, 11 runs: from 28 s (6 atoms, 1,386 k-points) to 2.0 min (36 atoms, 63 k-points, cell with vacuum) on 16 vCPUs, summing to 12 min.", "Together these used 9.3 vCPU-hours.", "These runs were for 6 cuts of its faces together."]}}